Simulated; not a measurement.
{"formula": "YAg2GaS4", "space_group": "P1", "property": "point defect", "of": {"defect": "Mg on Ga's site", "site": ["Ga", "1a", 0.4332, 0.5495, 0.5205]}, "method": {"name": "HSE06 supercell at one k-point, with the atoms held where r²SCAN left them after a search in PBEsol, and corrected for its size", "program": "VASP 6.6.1, with our DFT code for the band gap and the permittivities, and pydefect 0.10.1 for the correction"}, "notes": ["Charges from +1 to −1 were calculated, in a supercell of 64 atoms whose images lie 12.2 Å apart. There, at one mean-value k-point, away from Γ, VASP relaxed eleven defect structures with PBEsol, and then, with r²SCAN, the best at each charge that the defect held. A relaxation stops, often at its first step in the second functional, once it is predicted to gain under 4 meV more in the first or 8 meV in the second, and that gain is counted. One that runs out of steps may have up to 50 meV left. The size correction (after Kumagai and Oba) uses a static permittivity of 10.6 to 13.5 by axis. Of two sites it is on the one that is lowest at a charge of −1, by 0.56 eV in PBEsol. Its other charges were started only there, and on another site its levels may differ.", "Only the nearest neighbours are listed, so longer bonds may be left out.", "The remaining notes are on the crystal's structure and ground state.", "r²SCAN puts Cu's and Ag's filled d levels too high, so such a compound's gap is typically 0.6 to 1.1 eV too narrow, and can close."], "caution": "Some of these results are doubtful; see the notes after them.", "values": {"host_band_gap_eV": 1.76, "stable_charges": [0, -1], "further_charges_may_be_stable": true, "transition_levels": [{"charges": "0/-1", "above_valence_band_eV": null, "below_conduction_band_eV": null}]}, "structure": {"cell": {"a": 7.535, "b": 7.786, "c": 7.801, "alpha": 103.25, "beta": 109.99, "gamma": 112.96}, "sites": [["Ag", "1a", 0, 0, 0], ["Ag", "1a", 0.2212, 0.9388, 0.4368], ["Ag", "1a", 0.4782, 0.1818, 0.1636], ["Ag", "1a", 0.7244, 0.4127, 0.9578], ["Y", "1a", 0.3793, 0.5927, 0.9736], ["Y", "1a", 0.8565, 0.0787, 0.4417], ["Ga", "1a", 0.4332, 0.5495, 0.5205], ["Ga", "1a", 0.9695, 0.5799, 0.5732], ["S", "1a", 0.2873, 0.372, 0.1832], ["S", "1a", 0.3479, 0.3088, 0.6533], ["S", "1a", 0.3521, 0.7784, 0.6914], ["S", "1a", 0.4241, 0.8868, 0.2559], ["S", "1a", 0.812, 0.7776, 0.6268], ["S", "1a", 0.8255, 0.7899, 0.1558], ["S", "1a", 0.8793, 0.3556, 0.2738], ["S", "1a", 0.929, 0.3911, 0.7578]], "relaxed_in": "r²SCAN", "starting_structure": "a calculated one from the Alexandria database"}, "ground_state": {"method": "r²SCAN", "program": "our DFT code", "energy_above_hull_meV_per_atom": 92, "magnetic_order": "none"}, "notes_on_the_results": {"notes": ["VASP then ran HSE06 on three of the defect's structures and on the perfect cell, with the atoms held. Those are the states that were stable in r²SCAN or might become so, and the hybrid hasn't tested any other charge. The valence-band top is the perfect cell's highest level, moved by r²SCAN's step from its k-point to the true top, and the gap of 1.8 eV is HSE06's by our DFT code.", "As the Fermi level rises through the gap, the defect's charge goes from 0 to −1. (0/−1) isn't settled: at a charge of 0, the search for a trapped hole found only one that has at most a quarter of its orbital on any one atom, and whose depth this method can't give. It isn't known whether the defect can turn positive.", "Counting from the valence-band top, the study from r²SCAN's energies, in the same gap, has (0/−1) not settled.", "At a charge of −1, it has 6 S at 2.47 to 2.90 Å, where Ga had 4 S at 2.28 to 2.40 Å, and lies 0.4 Å off the site.", "In HSE06 some of the charge is in a band at a charge of 0, so that state is left out.", "These further numbers aren't settled. A state at a charge of 0 isn't counted, since some of the charge is in a band. If it is counted, then by HSE06's own states, at +1, 0 and −1, (0/−1) lies 0.28 eV inside the valence band. The energy of a hole in a wide orbital depends on the cell. At its one k-point, the perfect crystal's highest filled level lies 0.06 eV below the valence-band top, and the hole gains up to 0.09 eV by exchange with itself."], "on_the_method": {"known_error": "Only two deep acceptors' levels were checked, which were 0.06 and 0.13 eV deeper than measured."}}, "run_times": {"this_property": ["Our DFT code, r²SCAN single point (16 atoms, 3×3×3 k-mesh): 25 s on 4 vCPUs (Intel Xeon).", "Our DFT code, HSE06 single point (16 atoms, 48 k-points): 3.5 min on 32 vCPUs (Intel Xeon).", "Our DFT code, r²SCAN single point with band energies (16 atoms, 4×4×4 k-mesh, bands at 4 k-points): 21 s on 16 vCPUs (Intel Xeon).", "Our DFT code, r²SCAN DFPT Γ-point phonons, permittivity and Born charges with their ground state (16 atoms, 4×4×4 k-mesh, further k-points of its own for the field's response): 5.7 min on 16 vCPUs (Intel Xeon).", "pydefect, finite-size charge corrections, 19 runs: 2 to 4 s each on 4 vCPUs, summing to 49 s.", "Its runs, timed or not, include those on the perfect crystal, and the semilocal search for the defect's structures."]}}